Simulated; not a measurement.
{"formula": "RhPd5", "space_group": "P4/mmm", "property": "magnetic moments under pressure", "method": {"name": "r²SCAN, from cells of slightly less and more volume with the shape and atoms relaxed, at 0 K", "program": "dft", "known_error": "In our tests of r²SCAN on three strongly magnetic metals, the net moment's fall with pressure was within 12% of the measured one in two of them, but three times too small in YFe₂, and in 29 crystals whose d ln m/d ln V was 1 or more, another meta-GGA found no magnetic order in half, and typically differed by a factor of two in the rest."}, "notes": ["The remaining notes are on the crystal's structure and ground state.", "r²SCAN can give a metal moments that are too large, or that the real one lacks, and can choose the wrong order."], "caution": "The crystal's structure or ground state is in some doubt; see the notes after the results.", "values": {"log_moment_slope_with_log_volume": 1.08, "hydrostatic_bulk_modulus_GPa": 189}, "structure": {"cell": {"a": 2.745, "c": 11.82}, "sites": [["Rh", "1a", 0, 0, 0], ["Pd", "1d", 0.5, 0.5, 0.5], ["Pd", "2g", 0, 0, 0.3323], ["Pd", "2h", 0.5, 0.5, 0.1628]], "relaxed_in": "r²SCAN", "starting_structure": "a calculated one from the Alexandria database"}, "ground_state": {"method": "r²SCAN", "program": "dft", "energy_above_hull_meV_per_atom": 23, "magnetic_order": "ferromagnetic"}, "notes_on_the_results": {"notes": ["With 2% less and more volume (steps of 0.02 in ln V), and the shape and atoms relaxed, in the same magnetic order, the pressure changes by +3.99 and −3.59 GPa, which is a bulk modulus of 189 GPa. Each 1% of volume changes a by 0.33% and c by 0.33%.", "The integral of the spin density's size, which is 0.60 μB per atom, changes by −2.46% when squeezed and by +1.88% when stretched, so d ln m/d ln V is 1.08. The net moment changes by −0.072 and +0.053 μB per formula unit.", "The remaining notes are on the crystal's structure and ground state.", "The ground state leaves out spin–orbit coupling, which is strong on Rh, and can change or remove the moments, and with them the order and any gap."]}, "run_times": {"this_property": ["r²SCAN relaxation in a fixed cell, 5 runs (6 atoms, 972 k-points, spin-polarised): from 11 s (3 steps) to 15 s (1 step) on 16 vCPUs (AMD EPYC), summing to 66 s."]}}